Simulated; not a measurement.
{"formula": "La3YSe6", "space_group": "R-3", "property": "band gap", "method": {"name": "HSE06, without phonons or spin–orbit coupling, but for the values that name the coupling", "program": "dft", "known_error": "In our tests on 150 semiconductors to which it gave 1 to 4 eV, HSE06 missed the measured gap by 0.3 eV on average, and was up to about 1 eV too narrow in ionic ones."}, "notes": ["HSE06's band edges were sought on its k-mesh, at points where the ground state's bands lie at or near their edges, and where its own levels pointed to a narrower gap. So a place that symmetry doesn't fix is usually taken from those bands, and is only rough.", "The change that spin–orbit coupling makes to the gap is from HSE06 made self-consistent with it.", "In our tests on 16 gaps under 4 eV, HSE06 with the coupling was 0.2 eV narrower than measured on average, and it can be 1 eV narrower in an ionic crystal.", "Coordinates of k are in the reciprocal axes of the conventional cell."], "caution": "The crystal's structure or ground state is in some doubt; see the notes after the results.", "values": {"band_gap_eV": 3.2, "gap_type": "indirect", "valence_top_at": "Γ", "conduction_bottom_at": "near k = (0.33, −0.2, 0.08)", "least_direct_gap_eV": 3.23, "least_direct_gap_at": "Γ", "band_gap_with_spin_orbit_eV": 3.07, "gap_type_with_spin_orbit": "indirect, but nearly direct", "least_direct_gap_with_spin_orbit_eV": 3.1}, "structure": {"cell": {"a": 12.41, "c": 14.558}, "sites": [["La", "18f", 0.0499, 0.2709, 0.2002], ["Y", "3a", 0, 0, 0], ["Y", "3b", 0, 0, 0.5], ["Se", "18f", 0.022, 0.2067, 0.3984], ["Se", "18f", 0.032, 0.1927, 0.8815]], "relaxed_in": "r²SCAN+rVV10", "starting_structure": "a calculated one from the Alexandria database"}, "ground_state": {"method": "r²SCAN+rVV10", "program": "dft", "energy_above_hull_meV_per_atom": 79, "band_gap_eV": 2.7, "magnetic_order": "none"}, "notes_on_the_results": {"notes": ["At their nearest, the two edges' k-points lie 0.17 Å⁻¹ apart.", "The remaining notes are on the crystal's structure and ground state.", "The crystal lies 79 meV per atom above another structure of this formula, one built by analogy with a form of La₃LuSe₆, in space group Pnnm."]}, "run_times": {"this_property": ["HSE06 single point with band energies (20 atoms, 3×3×3 k-mesh, bands at 4 k-points): 47 s on 32 vCPUs (AMD EPYC).", "HSE06 single point with band energies (20 atoms, 2×2×2 k-mesh, bands at 1 k-point): 20 s on 16 vCPUs (AMD EPYC).", "r²SCAN+SOC single point with band energies (20 atoms, 3×3×3 k-mesh, with a search for the band edges over many further k-points): 28 s on 16 vCPUs (AMD EPYC).", "HSE06+SOC single point with band energies (20 atoms, 2×2×2 k-mesh, bands at 2 k-points): 3.0 min on 32 vCPUs (AMD EPYC).", "r²SCAN single point, 2 runs (20 atoms): 20 s (3×3×3 k-mesh) and 36 s (54 k-points) on 4 vCPUs (AMD EPYC).", "r²SCAN single point with band energies, 2 runs (20 atoms, 3×3×3 k-mesh): 14 s (bands at 22 k-points) and 24 s (bands at 39 k-points) on 16 vCPUs (AMD EPYC).", "Together these used 2.4 vCPU-hours."]}}